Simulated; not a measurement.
{"formula": "Ba2Au4ZnSn3", "space_group": "P-4m2", "property": "Bader charges", "method": {"name": "r²SCAN, with Bader's analysis of the density", "program": "our DFT code", "known_error": "In our tests on over 100 crystals, our DFT code's and VASP's mean charges of an element differed by 0.01 e in the median, and by about 0.3 e at most, in perchlorates, where our DFT code's match a calculation with all the electrons."}, "notes": ["Sites are numbered by element in the order of the structure's list, and are given only where an element's atoms differ by 0.05 e or more.", "A Bader charge is not an oxidation state: in a salt it's usually smaller, and in an alloy it also counts how the atoms share the space.", "Our own script averages the atoms' charges, and gives any maximum of the density on a bond between two like atoms of a non-metal or metalloid to those atoms.", "Electrons between the atoms, as in an electride, count as an atom's unless the density has a maximum there.", "The values leave out spin–orbit coupling."], "values": {"mean_charges_e": {"Ba": 1.32, "Au": -0.97, "Zn": 0.32, "Sn": 0.31}, "charges_of_unlike_sites_e": {"Au1": -0.84, "Au2": -0.85, "Au3": -1.1}, "mean_basin_volumes_Å3": {"Ba": 26.9, "Au": 27.9, "Zn": 17.4, "Sn": 23.8}}, "structure": {"cell": {"a": 4.815, "c": 10.961}, "sites": [["Ba", "2g", 0, 0.5, 0.2484], ["Au", "1a", 0, 0, 0], ["Au", "1b", 0.5, 0.5, 0], ["Au", "2g", 0, 0.5, 0.618], ["Zn", "1c", 0.5, 0.5, 0.5], ["Sn", "1d", 0, 0, 0.5], ["Sn", "2g", 0, 0.5, 0.8712]], "relaxed_in": "r²SCAN", "starting_structure": "a calculated one from the Alexandria database"}, "ground_state": {"method": "r²SCAN", "program": "our DFT code", "energy_above_hull_meV_per_atom": 9, "magnetic_order": "none"}, "run_times": {"this_property": ["Our DFT code, r²SCAN single point with Bader charges (10 atoms, 384 k-points): 41 s on 4 vCPUs (AMD EPYC)."]}}